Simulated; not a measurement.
{"formula": "As2Te3", "space_group": "C2/m", "property": "point defect", "of": {"defect": "Te on As's site", "site": ["As", "4i", 0.1179, 0, 0.4386]}, "method": {"name": "r²SCAN+rVV10 supercell at one k-point, searched from several starting structures in PBEsol, corrected for its size, and set against HSE06's band edges, with the energies of the states that are stable or nearly so from a larger supercell of 100 atoms", "program": "VASP 6.6.1, with our DFT code for the band edges and the permittivity, and pydefect 0.10.1 for the correction", "known_error": "This sort of defect wasn't checked systematically, but donors' levels deeper than 0.1 eV were 0.4 eV from measured ones on average, and anion vacancies' 0.6 eV; formation energies were 0.5 eV off for Schottky and Frenkel pairs, nearly all in halides, and a like calculation of neutral oxygen vacancies was 0.8 eV off; those tests had no larger supercell."}, "notes": ["The remaining notes are on the crystal's structure and ground state.", "Without spin–orbit coupling, a narrow gap in r²SCAN+rVV10 of a compound of Sb, Te, Hg or Tl can be too wide as well as too narrow.", "With spin–orbit coupling a gap in r²SCAN+rVV10 is usually too narrow, so it needn't be nearer the real one than the gap without."], "caution": "Some of these results are doubtful; see the notes after them.", "structure": {"cell": {"a": 14.624, "b": 4.022, "c": 9.994, "beta": 94.77}, "sites": [["As", "4i", 0.1179, 0, 0.4386], ["As", "4i", 0.295, 0, 0.8586], ["Te", "4i", 0.1284, 0, 0.9681], ["Te", "4i", 0.2787, 0, 0.336], ["Te", "4i", 0.465, 0, 0.712]], "relaxed_in": "r²SCAN+rVV10", "starting_structure": "a measured one from the Crystallography Open Database"}, "values": {"host_band_gap_eV": 0.76, "stable_charges": [1, -1], "further_charges_may_be_stable": true, "transition_levels": [{"charges": "+1/-1", "above_valence_band_eV": 0.74, "below_conduction_band_eV": 0.02}], "formation_energy_with_fermi_level_at_valence_band_top_eV": {"+1": 0.06, "-1": 1.54}, "formation_energy_with_fermi_level_in_mid_gap_eV": 0.44, "growth_for_these_energies": {"favours_the_defect": "most", "chemical_potentials_from_elements_at_0_K_eV": {"Te": 0.0, "As": -0.02}, "in_equilibrium_with": ["elemental Te"]}, "opposite_growth": {"chemical_potentials_from_elements_at_0_K_eV": {"Te": -0.01, "As": 0.0}, "in_equilibrium_with": ["elemental As"], "adds_to_formation_energy_eV": 0.03}}, "ground_state": {"method": "r²SCAN+rVV10", "program": "our DFT code", "energy_above_hull_meV_per_atom": 0, "magnetic_order": "none"}, "notes_on_the_results": {"notes": ["Charges from +1 to −1 were calculated, in a supercell of 50 atoms whose images lie 10.0 Å apart. There, at one mean-value k-point, away from Γ, VASP relaxed 27 defect structures with PBEsol, and then, with r²SCAN+rVV10, the best at each charge that the defect held. A relaxation stops, often at its first step in the second functional, once it is predicted to gain under 4 meV more in the first or 8 meV in the second, and that gain is counted. One that runs out of steps may have up to 50 meV left. The size correction (after Kumagai and Oba) uses a static permittivity of 21 to 137 by axis. Each of two sites of As had its own search through the charges. The numbers here are for the site As1, on which the defect costs least in r²SCAN+rVV10, to within 0.05 eV, at a charge of −1.", "Aligned by the mean electrostatic potential, HSE06's valence-band top lies 0.13 eV below r²SCAN+rVV10's, and its conduction-band bottom 0.11 eV above r²SCAN+rVV10's, whose gap is 0.52 eV with the supercell's settings. These values leave out spin–orbit coupling, which narrows the ground state's gap by 0.14 eV. Unless it is said below, a deep level stays put while those edges move, so its depth changes by that edge's shift.", "With r²SCAN+rVV10, VASP also relaxed the states that are stable or nearly so in a larger supercell, of 100 atoms whose images lie 14.6 Å apart, and corrected them likewise. That changed their energies by −0.05 eV at +1, +0.08 eV at 0 and +0.39 eV at −1. The results include those changes, while the structures and any other state's energy are the first cell's. Counting from the valence-band top, the first cell alone gave (+1/−1) at 0.53 eV. A still larger cell might move (+1/−1) by up to as much again, either way.", "The level (+1/−1) takes more than one electron at once, but there the charge 0 lies 0.02 eV higher by a hydrogen-like estimate, so near that a negative U isn't shown.", "At a charge of +1, it has 3 Te at 2.77 to 2.88 Å, where As had 3 Te at 2.64 to 2.73 Å. At a charge of −1, it has 3 Te at 2.77 to 3.27 Å and 2 As at 3.14 to 3.36 Å, where As had 4 Te at 2.64 to 3.29 Å, and lies 0.9 Å off the site.", "The levels on the other site are only for information, and are from r²SCAN+rVV10's energies in the first supercell, counted from HSE06's valence-band top. On As2 it costs 0.02 eV less in mid-gap, and has (+1/−1) at 0.66 eV.", "The level (+1/−1) lies so near the conduction-band bottom that the charge −1 may not be stable. Only the nearest neighbours are listed, so longer bonds may be left out. An element's sites are numbered in the order in which the structure lists them."]}, "run_times": {"this_property": ["Our DFT code, r²SCAN single point, 2 runs (10 atoms): 6 s (40 k-points) and 16 s (120 k-points) on 4 vCPUs.", "Our DFT code, r²SCAN single point with band energies, 2 runs (10 atoms, 96 k-points): 3 s (bands at 26 k-points) and 3 s (bands at 141 k-points) on one H100 GPU.", "Our DFT code, r²SCAN single point with band energies, 2 runs (10 atoms, 96 k-points): 7 s (bands at 86 k-points) and 7 s (bands at 70 k-points) on 16 vCPUs (AMD EPYC).", "Our DFT code, r²SCAN single point with band energies (10 atoms, 81 k-points, bands at 4 k-points): 10 s on 4 vCPUs (Intel Xeon 6975P-C).", "Our DFT code, HSE06 single point with band energies (10 atoms, 60 k-points, bands at 12 k-points): 4.5 min on 16 vCPUs (AMD EPYC).", "Our DFT code, r²SCAN DFPT Γ-point phonons, permittivity and Born charges with their ground state (10 atoms, 120 k-points, 1,120-point k-mesh for the density and further k-points of its own for the field's response): 12 s on one H100 GPU.", "pydefect, finite-size charge corrections, 26 runs: 2 to 5 s each on 4 vCPUs, summing to 78 s.", "Its runs, timed or not, include those on the perfect crystal, and any on an element, but not those behind its hull of competing phases."]}}